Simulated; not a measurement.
{"material": "amorphous SiO₂/largely crystalline HfO₂ with an oxide layer of 50% Ce and 50% Ge", "family": "dipole layers between amorphous silica and largely crystalline hafnia", "design": {"dopant": "Ge", "codopant": "Ce", "share": 50}, "added_cations_1e14_per_cm2": {"Ce": 3.63, "Ge": 3.63}, "method": "Learned potentials made this structure. NEP89 quenched the two films, and PET-MAD relaxed them, and then, with every mass set to 25 u, melted the middle of the stack at 5000 K, held it at 3200 K for 4.5 ps, cooled it to 1400 K in 9 ps and then to 100 K, and relaxed it. r²SCAN at 500 eV (PAW, Γ point, dipole correction) then relaxed it for up to 12 steps, towards 0.12 eV/Å. Atoms tagged 0 stayed where the potentials put them, and those tagged 2 moved as one body. The undoped stacks' and crystalline oxides' values were calculated beforehand in the DFT code, with the same PAW files. A threshold shift is the vacuum step of a blank, which is the same stack with a layer of HfO₂, less this stack's.", "check_against_measurements": "This method missed its check: for six elements, differences between mean shifts were 0.32 V off, where 0.25 was allowed and predicting no change gives 0.44. That supports a large change's direction, and not its size. The other quantities are unchecked. No measured shift was compared for Ce. No measured shift was compared for Ge.", "limits": "There is no silicon channel, gate metal or fixed charge, and the layer was put at the interface by hand. The potentials have no explicit long-range electrostatics. PET-MAD's energies favour large dipoles more than r²SCAN's do, so it probably exaggerates differences between layers. The slab's free faces can set its gap. The melt's height is fixed by an assumed volume for each oxide, which the added thickness mostly repeats.", "note": "This is one small glass. Its step scatters from glass to glass by 0.6 to 1.2 V, depending on the layer, so only the mean of many is a prediction. A state's shares are as the DFT code divides it among the atoms, and another division would give other shares.", "zero_of_the_shifts": "The blank only adds HfO₂ to HfO₂, which should shift nothing, yet its vacuum step lies 0.26 ± 0.05 V from that of the stack with no layer, for an unknown cause. So the zero of these shifts is unsure by about that much, and those from the blank were mostly more negative than the measured ones.", "threshold_shift_of_all_cells_V": {"mean": -0.392, "standard_error": 0.061, "cells": 122, "mean_from_the_stack_with_no_layer": -0.126}, "r2SCAN": {"vacuum_step_hafnia_less_silica_eV": -0.839, "slab_gap_eV": 1.067, "highest_filled_state_shares": {"O": 0.95, "Si": 0.0, "Hf": 0.05, "Ce": 0.0, "Ge": 0.0}, "lowest_empty_state_shares": {"O": 0.03, "Si": 0.0, "Hf": 0.0, "Ce": 0.97, "Ge": 0.0}, "threshold_shift_V": -0.137, "largest_force_left_eV_per_angstrom": 0.099, "dopants": {"Ce": {"effective_coordination_number": 5.11, "oxygen_bond_angstrom": 2.237, "share_of_its_oxygens_on_Si": 0.35, "share_of_its_oxygens_on_Hf": 0.41}, "Ge": {"effective_coordination_number": 4.18, "oxygen_bond_angstrom": 1.766, "share_of_its_oxygens_on_Si": 0.47, "share_of_its_oxygens_on_Hf": 0.2}}, "Si_O_Si_bridges": 41, "oxygens_on_one_Si": 14, "O_O_bonds": 0}, "structure_from_the_learned_potentials": {"cell_angstrom": [10.5, 10.5, 30.0], "elements": "O O O O O O Si O Si Si Si O O O O O Si Si Si O O O O O O Si Si Si O O O Si O O O O Si O O O O Si O O O O Si Si O O Si Si O O Si O O O O O Si Si Si Si O O O Si O O O Si O O Hf O O Hf O Hf O O O Hf O Hf O O O O Hf O Hf Hf Hf Hf O O O O O O Hf O O O Hf O Hf O O O O Hf O O Hf Hf O O O Hf O O Hf O Hf O O O Hf Hf O O O Hf Hf O O O O Hf O O Ce Ge Ge O Ge O Ge O O O O O O O O Ce O O O Ce O O Ce O", "tags": "101110011011010001010010011000100001011110010000100011110011111001010101211122122221221112212111211211222111121122221212211221122111221221112221111111111111111111111111", "positions_angstrom": [[7.973, 2.691, 10.049], [5.072, 6.774, 6.75], [4.494, 4.299, 10.957], [8.378, 4.398, 11.993], [0.66, 10.296, 13.215], [7.881, 7.636, 6.413], [1.552, 8.604, 6.755], [9.245, 9.289, 11.949], [4.012, 5.627, 10.147], [4.148, 9.952, 6.588], [7.762, 9.35, 11.285], [5.15, 6.756, 10.309], [2.979, 3.093, 6.657], [1.228, 3.443, 16.878], [3.766, 5.393, 8.48], [9.77, 1.144, 8.844], [4.413, 2.364, 6.889], [5.393, 9.578, 13.395], [8.202, 1.289, 9.248], [2.827, 6.16, 11.132], [1.189, 4.68, 8.239], [5.832, 3.13, 6.581], [0.668, 10.039, 10.32], [2.469, 7.542, 7.62], [9.342, 5.638, 5.692], [1.38, 6.727, 11.56], [0.616, 2.027, 16.369], [9.357, 4.074, 6.138], [6.7, 7.83, 8.604], [0.802, 9.751, 7.619], [0.727, 6.825, 10.101], [0.252, 5.694, 9.1], [4.373, 0.968, 6.04], [9.897, 6.681, 8.1], [2.63, 5.498, 6.157], [7.313, 5.378, 9.78], [3.447, 0.871, 9.042], [0.497, 6.006, 12.698], [4.474, 6.237, 16.001], [4.586, 2.281, 12.544], [2.321, 7.233, 14.749], [7.42, 2.819, 6.86], [1.883, 1.278, 8.858], [5.015, 8.03, 13.763], [0.444, 3.66, 6.05], [4.423, 2.023, 8.477], [1.805, 4.212, 6.782], [0.62, 0.262, 8.858], [4.001, 10.284, 12.947], [3.784, 10.035, 8.18], [9.432, 7.019, 6.559], [6.34, 7.835, 7.027], [0.607, 0.89, 17.48], [9.84, 4.637, 9.909], [6.704, 6.875, 9.905], [8.062, 7.246, 17.97], [8.34, 2.939, 5.452], [7.462, 1.465, 7.794], [7.535, 7.792, 10.927], [3.817, 0.625, 10.57], [3.599, 1.096, 12.091], [8.346, 4.253, 10.387], [6.571, 3.849, 14.717], [3.541, 6.37, 7.205], [8.438, 3.956, 7.536], [7.742, 10.469, 10.085], [2.795, 9.296, 5.882], [4.529, 3.9, 12.551], [5.598, 9.187, 6.462], [6.576, 9.742, 12.308], [0.24, 7.899, 6.016], [0.347, 9.556, 11.814], [7.878, 3.134, 22.529], [1.058, 9.403, 19.508], [0.095, 4.605, 18.258], [0.179, 5.691, 15.326], [7.878, 10.135, 22.53], [4.04, 1.38, 23.027], [5.245, 1.198, 17.011], [1.374, 6.629, 24.122], [7.922, 1.382, 24.487], [10.406, 6.631, 22.728], [10.405, 3.131, 22.73], [8.265, 3.2, 20.153], [2.669, 4.88, 24.498], [1.375, 3.129, 24.122], [10.348, 6.58, 19.094], [3.787, 9.16, 16.09], [8.795, 9.997, 18.679], [7.922, 4.881, 24.485], [6.629, 3.128, 24.116], [4.032, 8.671, 20.908], [9.292, 4.88, 23.014], [5.01, 1.592, 18.94], [3.554, 5.456, 18.937], [7.754, 9.846, 20.462], [0.228, 1.379, 24.542], [3.691, 3.254, 18.772], [8.539, 0.028, 15.666], [5.482, 1.378, 24.548], [9.575, 1.827, 13.358], [3.797, 10.212, 18.76], [1.375, 10.128, 24.122], [0.228, 4.88, 24.544], [2.628, 6.633, 22.541], [8.931, 4.945, 20.921], [2.565, 3.074, 20.5], [3.708, 4.856, 20.821], [1.205, 7.752, 18.287], [10.404, 10.129, 22.731], [0.963, 3.46, 13.889], [3.917, 1.42, 20.829], [5.153, 10.129, 22.735], [6.628, 6.628, 24.116], [2.669, 1.383, 24.499], [5.481, 8.378, 24.547], [5.053, 8.505, 19.178], [9.292, 1.38, 23.015], [7.175, 2.365, 14.434], [2.627, 3.134, 22.539], [7.879, 6.633, 22.529], [8.46, 6.729, 20.006], [1.292, 4.364, 19.755], [2.67, 8.382, 24.496], [4.041, 8.379, 23.025], [9.192, 8.381, 20.889], [8.462, 8.919, 16.877], [5.482, 4.879, 24.547], [7.921, 8.381, 24.484], [8.884, 1.227, 20.78], [2.707, 10.165, 20.418], [10.361, 0.738, 19.253], [0.227, 8.378, 24.544], [5.153, 3.129, 22.735], [5.392, 6.21, 18.695], [6.629, 10.128, 24.117], [9.292, 8.379, 23.014], [8.692, 7.861, 15.128], [6.072, 10.443, 19.671], [3.174, 7.501, 18.82], [5.153, 6.628, 22.733], [4.04, 4.879, 23.026], [2.627, 10.135, 22.54], [6.519, 2.761, 19.465], [0.151, 7.816, 14.587], [8.617, 1.51, 14.847], [5.252, 10.137, 16.315], [1.451, 1.314, 15.175], [3.991, 7.666, 15.156], [8.379, 4.766, 18.499], [0.9, 1.594, 13.529], [5.775, 3.937, 16.125], [5.861, 4.346, 13.356], [9.604, 2.548, 15.906], [9.829, 2.735, 18.929], [1.843, 5.784, 17.597], [7.795, 4.912, 15.032], [1.3, 8.259, 12.111], [0.101, 8.478, 16.793], [9.607, 4.452, 13.679], [6.263, 8.988, 17.241], [6.779, 8.024, 20.174], [1.394, 1.364, 20.409], [6.774, 5.628, 17.064], [5.946, 10.306, 14.725], [2.09, 1.658, 12.236], [2.28, 4.929, 15.237], [3.346, 4.518, 13.472]]}, "structure_after_r2SCAN": {"cell_angstrom": [10.5, 10.5, 30.0], "elements": "O O O O O O Si O Si Si Si O O O O O Si Si Si O O O O O O Si Si Si O O O Si O O O O Si O O O O Si O O O O Si Si O O Si Si O O Si O O O O O Si Si Si Si O O O Si O O O Si O O Hf O O Hf O Hf O O O Hf O Hf O O O O Hf O Hf Hf Hf Hf O O O O O O Hf O O O Hf O Hf O O O O Hf O O Hf Hf O O O Hf O O Hf O Hf O O O Hf Hf O O O Hf Hf O O O O Hf O O Ce Ge Ge O Ge O Ge O O O O O O O O Ce O O O Ce O O Ce O", "tags": "101110011011010001010010011000100001011110010000100011110011111001010101211122122221221112212111211211222111121122221212211221122111221221112221111111111111111111111111", "positions_angstrom": [[7.976, 2.691, 10.045], [5.072, 6.774, 6.75], [4.666, 4.337, 10.974], [8.423, 4.353, 12.008], [0.789, 10.321, 13.18], [7.881, 7.636, 6.413], [1.552, 8.604, 6.755], [9.319, 9.289, 11.966], [4.085, 5.618, 10.146], [4.148, 9.952, 6.588], [7.845, 9.344, 11.277], [5.187, 6.782, 10.305], [2.979, 3.093, 6.657], [1.536, 3.485, 16.842], [3.766, 5.393, 8.48], [9.77, 1.144, 8.844], [4.413, 2.364, 6.889], [5.52, 9.586, 13.399], [8.202, 1.289, 9.248], [2.878, 6.126, 11.107], [1.189, 4.68, 8.239], [5.832, 3.13, 6.581], [0.693, 10.028, 10.305], [2.469, 7.542, 7.62], [9.342, 5.638, 5.692], [1.456, 6.742, 11.522], [0.932, 2.042, 16.38], [9.357, 4.074, 6.138], [6.7, 7.83, 8.604], [0.802, 9.751, 7.619], [0.763, 6.824, 10.082], [0.252, 5.694, 9.1], [4.373, 0.968, 6.04], [9.897, 6.681, 8.1], [2.63, 5.498, 6.157], [7.34, 5.381, 9.792], [3.447, 0.871, 9.042], [0.594, 6.011, 12.664], [4.512, 6.154, 15.871], [4.772, 2.258, 12.46], [2.464, 7.335, 14.704], [7.42, 2.819, 6.86], [1.883, 1.278, 8.858], [5.14, 8.028, 13.725], [0.444, 3.66, 6.05], [4.423, 2.023, 8.477], [1.805, 4.212, 6.782], [0.62, 0.262, 8.858], [4.129, 10.313, 12.983], [3.784, 10.035, 8.18], [9.432, 7.019, 6.559], [6.34, 7.835, 7.027], [1.072, 0.934, 17.512], [9.857, 4.633, 9.918], [6.743, 6.883, 9.909], [8.525, 7.325, 18.155], [8.34, 2.939, 5.452], [7.462, 1.465, 7.794], [7.616, 7.786, 10.912], [3.876, 0.578, 10.549], [3.742, 1.088, 12.067], [8.362, 4.246, 10.403], [6.824, 3.84, 14.805], [3.541, 6.37, 7.205], [8.438, 3.956, 7.536], [7.794, 10.451, 10.071], [2.795, 9.296, 5.882], [4.725, 3.874, 12.556], [5.598, 9.187, 6.462], [6.659, 9.753, 12.278], [0.24, 7.899, 6.016], [0.422, 9.56, 11.811], [8.506, 3.205, 22.539], [1.607, 9.47, 19.501], [0.614, 4.673, 18.345], [0.403, 5.708, 15.285], [8.506, 10.206, 22.54], [4.668, 1.451, 23.036], [5.682, 1.182, 16.99], [2.002, 6.7, 24.131], [8.55, 1.453, 24.496], [11.034, 6.702, 22.737], [11.033, 3.202, 22.739], [8.82, 3.226, 20.211], [3.297, 4.951, 24.507], [2.002, 3.2, 24.132], [10.864, 6.661, 19.148], [4.107, 9.076, 16.203], [9.288, 10.095, 18.721], [8.549, 4.953, 24.494], [7.257, 3.2, 24.126], [4.593, 8.722, 20.931], [9.92, 4.952, 23.024], [5.57, 1.622, 18.924], [4.045, 5.477, 18.912], [8.258, 9.922, 20.505], [0.856, 1.451, 24.552], [4.241, 3.253, 18.755], [8.872, -0.083, 15.581], [6.11, 1.45, 24.557], [9.756, 1.856, 13.4], [4.334, 10.195, 18.758], [2.003, 10.2, 24.132], [0.856, 4.952, 24.553], [3.256, 6.704, 22.55], [9.536, 4.988, 20.909], [3.174, 3.12, 20.511], [4.36, 4.888, 20.787], [1.683, 7.813, 18.281], [11.032, 10.2, 22.74], [1.162, 3.462, 13.869], [4.512, 1.465, 20.816], [5.78, 10.201, 22.744], [7.256, 6.7, 24.125], [3.297, 1.454, 24.508], [6.109, 8.45, 24.557], [5.583, 8.481, 19.214], [9.92, 1.451, 23.024], [7.39, 2.328, 14.598], [3.255, 3.205, 22.549], [8.507, 6.705, 22.539], [9.007, 6.829, 20.154], [1.994, 4.491, 19.712], [3.297, 8.453, 24.506], [4.669, 8.45, 23.034], [9.761, 8.492, 20.905], [8.847, 8.982, 17.01], [6.11, 4.951, 24.557], [8.549, 8.452, 24.494], [9.449, 1.283, 20.817], [3.276, 10.212, 20.428], [10.922, 0.78, 19.314], [0.855, 8.45, 24.554], [5.781, 3.201, 22.744], [5.88, 6.297, 18.585], [7.257, 10.2, 24.126], [9.92, 8.451, 23.024], [8.882, 7.675, 15.411], [6.602, 10.463, 19.657], [3.62, 7.478, 18.912], [5.781, 6.7, 22.742], [4.668, 4.95, 23.036], [3.255, 10.207, 22.55], [7.112, 2.75, 19.451], [0.302, 7.79, 14.647], [8.864, 1.484, 14.914], [5.573, 10.091, 16.362], [1.7, 1.328, 15.141], [4.15, 7.669, 15.131], [8.925, 4.779, 18.452], [1.087, 1.604, 13.52], [6.189, 4.074, 16.281], [6.017, 4.249, 13.47], [9.872, 2.459, 16.006], [10.43, 2.814, 19.048], [2.228, 5.86, 17.517], [8.094, 4.883, 14.955], [1.382, 8.266, 12.076], [0.463, 8.5, 16.809], [9.814, 4.414, 13.595], [6.666, 8.994, 17.26], [7.299, 8.082, 20.283], [1.98, 1.425, 20.427], [7.439, 5.688, 17.097], [6.146, 10.25, 14.724], [2.247, 1.683, 12.209], [2.524, 4.978, 15.227], [3.52, 4.499, 13.424]]}, "run_times": ["melt and quench of 2 cells with the learned potential PET-MAD, 64 runs (168 atoms): 2,917 to 5,629 s each on 4 vCPUs (AMD EPYC, Intel Xeon).", "r²SCAN relaxation, 128 runs (168 atoms): 474 to 12,619 s each on 16 vCPUs (AMD EPYC, Intel Xeon).", "HSE06 single point, 4 runs (168 atoms): 518 to 1,249 s each on 16 vCPUs (AMD EPYC, Intel Xeon)."]}